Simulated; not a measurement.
{"formula": "Sc2TiNi3", "space_group": "Immm", "property": "electric field gradients and quadrupole couplings", "method": {"name": "r²SCAN", "program": "our DFT code", "known_error": "In our tests on 74 crystals, 83 quadrupole couplings of various elements lay typically 10% from the measured ones, and within 25% four times in five, though small ones can be far off."}, "notes": ["The gradients are for atoms at rest. Vzz is the tensor's principal value of largest size. A coupling is the size of eQVzz/h, for the isotope's tabulated quadrupole moment Q (Stone, IAEA, INDC(NDS)-0833, 2021). A site's number counts its element's sites in the structure's order."], "caution": "Some of these results are doubtful; see the notes after them.", "structure": {"cell": {"a": 3.17, "b": 4.109, "c": 14.016}, "sites": [["Sc", "4i", 0, 0, 0.3277], ["Ti", "2b", 0, 0.5, 0.5], ["Ni", "2d", 0.5, 0, 0.5], ["Ni", "4i", 0, 0, 0.1302]], "relaxed_in": "r²SCAN", "starting_structure": "a calculated one from the Alexandria database"}, "values": {"sites": {"Sc": {"Vzz_1e21_V_per_m2": 1.32, "asymmetry": 0.61, "Vzz_axis": "along a", "isotope": "45Sc", "quadrupole_coupling_size_MHz": 7.05, "highest_NQR_line_MHz": 1.45}, "Ti": {"Vzz_1e21_V_per_m2": -2.35, "asymmetry": 0.52, "isotope": "49Ti", "quadrupole_coupling_size_MHz": 14.0, "highest_NQR_line_MHz": 2.92}, "Ni1": {"Vzz_1e21_V_per_m2": -3.47, "asymmetry": 0.37, "isotope": "61Ni", "quadrupole_coupling_size_MHz": 13.6, "highest_NQR_line_MHz": 6.96}, "Ni2": {"Vzz_1e21_V_per_m2": -3.71, "asymmetry": 0.97, "isotope": "61Ni", "quadrupole_coupling_size_MHz": 14.5, "highest_NQR_line_MHz": 8.34}}}, "ground_state": {"method": "r²SCAN", "program": "our DFT code", "energy_above_hull_meV_per_atom": 0, "magnetic_order": "none"}, "notes_on_the_results": {"notes": ["The gradient at Ni1 and Ni2 is less sure than the known error says. In our repeats of gradients over 0.3 × 10²¹ V/m² that passed our other checks, our DFT code's and VASP's sizes differed by over a quarter at 17 of 48 sites of Ni and 12 of 44 of Ir, against 4% of all others.", "At Ti, Ni1 and Ni2, a coarser mesh of k-points may change the gradient by up to a quarter, or by 0.04 × 10²¹ V/m² where it is small.", "Where the asymmetry is near 1, Vzz's sign and axis say little.", "The remaining notes are on the crystal's structure and ground state.", "The crystal's relaxation moved far from the starting structure.", "The crystal's relaxation began in space group Pmmn with 12 atoms in the primitive cell, and ended within 0.03 Å of the higher symmetry of space group Immm.", "Learned potentials relaxed some other structures of this formula and put them higher, and DFT didn't calculate them, so one may still be lower."]}, "run_times": {"this_property": ["Our DFT code, r²SCAN single point with electric field gradients (6 atoms, 4,480 k-points): 18 s on 16 vCPUs (AMD EPYC).", "Our DFT code, r²SCAN single point with electric field gradients (6 atoms, 2,160 k-points): 1.8 min on 4 vCPUs (Intel Xeon).", "Together these used 12 vCPU-minutes."]}}